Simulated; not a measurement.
{"formula": "Sr4ZnSn8", "space_group": "Pmm2", "property": "orbital make-up of the electronic states", "method": {"name": "r²SCAN, with Löwdin's projections of the states", "program": "our DFT code", "known_error": "In our tests on 61 crystals, our DFT code and VASP agreed within 0.05 eV on a centre and 1 point on a share nine times in ten, but another choice of orbitals often changes a share by 10 to 60% of itself, and typically moves a centre by 0.1 eV, or by 0.3 for an early metal's d and 0.7 for a metal's p."}, "notes": ["Our DFT code projects the states on free atoms' orbitals, made orthogonal by Löwdin's method, and our own script averages over energy, so counts and shares are approximate.", "A shell's centre is the mean energy of the middle 80% of its filled states, over all its element's atoms, and its marks are the means around their 10% and 90% points. Its count includes its share of the bonds, so a formally empty shell has one too.", "In our tests against measurement (in arXiv:1505.05245 and arXiv:2007.11150), r²SCAN put the d states of Zn and Cd 1.6 to 3.2 eV too high.", "Energies are from the Fermi level, and states are counted down to −17 eV. A shell may have gaps between its marks, so its centre is a mean and needn't be a level. Weight in a distant band can pull a mark far out, and the centre too.", "Densities of states are of both spins, and are converged to about 5%, except beside narrow peaks and in dips. Those at the Fermi level are averaged over about 0.1 eV, so beside a steep edge they take in its tail.", "The rest of the states lies in shells that aren't named, such as most elements' outer s, or in no orbital, as between the atoms. Most metals' empty p shells aren't projected on, so their neighbours' counts and shares take in part of that weight.", "The empty d shell of Sr is projected on for the shares, and not for the counts.", "The d shell of Sr is wide enough to take in part of the neighbours' states, so its weight at the Fermi level can be too high.", "These states are calculated without spin–orbit coupling, which would split Sn 5p."], "caution": "The crystal's structure or ground state is in some doubt; see the notes after the results.", "values": {"filled_shells": {"Zn 3d": {"electrons_per_atom": 10.0, "centre_eV": -7.73, "lower_mark_eV": -8.0, "upper_mark_eV": -7.4}, "Sn 5s": {"electrons_per_atom": 1.6, "centre_eV": -6.98, "lower_mark_eV": -9.2, "upper_mark_eV": -3.1}, "Sn 5p": {"electrons_per_atom": 3.1, "centre_eV": -2.05, "lower_mark_eV": -6.1, "upper_mark_eV": -0.4}}, "states_at_the_fermi_level_per_eV_per_atom": 0.42, "mean_states_per_eV_per_atom_in_ranges_from_the_fermi_level": {"−1.5 to 0 eV": 0.62, "−0.3 to 0 eV": 0.53, "0 to 0.3 eV": 0.41, "0 to 1.5 eV": 0.37}, "shares_at_the_fermi_level_percent": {"Sn 5p": 65, "Sr 4d": 26, "Sn 5s": 4, "the rest": 4}, "states_at_the_fermi_level_per_eV_per_atom_of_its_element": {"Sr 4d": 0.36, "Zn 3d": 0.01, "Sn 5s": 0.03, "Sn 5p": 0.45}}, "structure": {"cell": {"a": 4.461, "b": 4.494, "c": 20.269}, "sites": [["Sr", "1a", 0, 0, 0], ["Sr", "1b", 0, 0.5, 0.4988], ["Sr", "1c", 0.5, 0, 0.2167], ["Sr", "1d", 0.5, 0.5, 0.7139], ["Zn", "1a", 0, 0, 0.7789], ["Sn", "1a", 0, 0, 0.3642], ["Sn", "1a", 0, 0, 0.6481], ["Sn", "1b", 0, 0.5, 0.151], ["Sn", "1b", 0, 0.5, 0.8628], ["Sn", "1c", 0.5, 0, 0.5631], ["Sn", "1c", 0.5, 0, 0.862], ["Sn", "1d", 0.5, 0.5, 0.0646], ["Sn", "1d", 0.5, 0.5, 0.3527]], "relaxed_in": "r²SCAN", "starting_structure": "a calculated one from the Alexandria database"}, "ground_state": {"method": "r²SCAN", "program": "our DFT code", "energy_above_hull_meV_per_atom": 111, "magnetic_order": "none"}, "notes_on_the_results": {"notes": ["Within 1.5 eV of the Fermi level the density of states, per eV and atom and averaged over about 0.1 eV, is highest (0.74) at −1.25 eV. It stays above half of that from −2.93 to +0.58 eV, which reaches beyond those 1.5 eV. Within 1.5 eV of the Fermi level it is lowest (0.25) at +0.95 eV.", "The remaining notes are on the crystal's structure and ground state.", "The crystal's relaxation moved far from the starting structure."]}, "run_times": {"this_property": ["Our DFT code, r²SCAN single point with density of states, 2 runs (13 atoms, 192 k-points, 900-point k-mesh for the density of states): 3.4 to 4.0 min each on 16 vCPUs (Intel Xeon).", "Of these, the runs added for the analysis of the shells (methods run: r²SCAN) used 65 vCPU-minutes.", "Of these, the runs added for the analysis of the Fermi level (methods run: r²SCAN) used 54 vCPU-minutes.", "A calculation may also rest on runs that weren't added for it."]}}